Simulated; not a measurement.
{"formula": "AlVTe2O8", "space_group": "P2_1/c", "property": "relaxed structure and ground state", "method": {"name": "r²SCANh", "program": "dft", "in_general": "The crystal is relaxed with density functional theory in a plane-wave PAW code, using r²SCANh, a hybrid of r²SCAN with a tenth of exact exchange, with spin. DFT starts from a learned potential's guess (PET-MAD or PET-OMat) where that lies near the starting structure, and from the starting structure too where the guess goes far. A few collinear magnetic orders are tried wherever a moment survives, and the relaxation keeps the starting symmetry unless such an order lowers it. All this is at 0 K, for perfectly ordered crystals, without zero-point energy, spin–orbit coupling, a Hubbard U or long-range dispersion forces. Here r²SCAN relaxes each crystal first and searches its magnetic orders. r²SCANh then relaxes it again on a coarser k-mesh, and its energy is corrected to the usual mesh by the change that r²SCAN shows between the two. That leaves an error of about 2 meV per atom in an insulator, and up to 20 in a metal. Where both functionals give a crystal no moments and a gap of over 0.15 eV, and r²SCAN shows that the coarser mesh displaces its structure, that is corrected in the same way."}, "values": {"volume_Å3_per_atom": 13.05, "density_g_per_cm3": 4.89, "band_gap_eV": 3.9, "least_direct_gap_eV": 3.92, "magnetic_order": "none"}, "structure": {"cell": {"a": 8.008, "b": 4.813, "c": 17.627, "beta": 112.78}, "sites": [["Al", "4e", 0.0104, 0.2484, 0.1752], ["V", "4e", 0.2691, 0.2245, 0.4274], ["Te", "4e", 0.2046, 0.6647, 0.0694], ["Te", "4e", 0.3243, 0.7358, 0.7783], ["O", "4e", 0.0351, 0.0805, 0.5809], ["O", "4e", 0.0977, 0.0469, 0.8997], ["O", "4e", 0.0985, 0.5687, 0.2499], ["O", "4e", 0.216, 0.569, 0.8612], ["O", "4e", 0.2277, 0.0757, 0.2147], ["O", "4e", 0.3257, 0.1103, 0.5322], ["O", "4e", 0.3676, 0.611, 0.1798], ["O", "4e", 0.4403, 0.1316, 0.9181]], "relaxed_in": "r²SCANh", "starting_structure": "a measured one from the Crystallography Open Database", "before_relaxation": {"space_group": "P2_1/c", "cell": {"a": 7.935, "b": 4.841, "c": 17.697, "beta": 112.86}, "sites": [["Al", "4e", 0.0121, 0.2488, 0.1756], ["V", "4e", 0.2713, 0.2241, 0.4285], ["Te", "4e", 0.2065, 0.6642, 0.0697], ["Te", "4e", 0.3295, 0.7344, 0.7791], ["O", "4e", 0.0339, 0.0806, 0.5798], ["O", "4e", 0.0967, 0.0465, 0.9007], ["O", "4e", 0.0995, 0.5707, 0.2507], ["O", "4e", 0.2224, 0.5689, 0.8616], ["O", "4e", 0.2324, 0.0759, 0.2144], ["O", "4e", 0.3317, 0.1088, 0.534], ["O", "4e", 0.3723, 0.6117, 0.1797], ["O", "4e", 0.4444, 0.1263, 0.9202]]}}, "measured": ["Measured at 298 K: a = 7.935 Å, b = 4.841 Å, c = 17.697 Å and β = 112.86° (Bae et al., Inorganic Chemistry, 2016; COD 4344686). The relaxed volume is the same. In the measured cell, the relaxed fractional coordinates put every atom within 0.05 Å of its measured place."], "notes_on_the_results": {"notes": ["Relaxed AlVTe₂O₈: space group P2_1/c, 48 atoms in the primitive cell, 13.05 Å³ per atom, 4.89 g/cm³", "Neighbours: Al has 6 O at 1.81 to 2.03 Å [AlO₆ octahedron, uneven bonds, angles 80 to 98°]. V has 4 O at 1.60 to 1.81 Å [VO₄ tetrahedron, uneven bonds]. Te1 has 3 O (1 at 1.87, 1 at 1.89 and 1 at 1.90 Å) [TeO₃ trigonal pyramid]. Te2 has 4 O at 1.85 to 2.12 Å. O1 and O5 have 1 Te at 1.85 to 1.87 Å and 1 Al at 1.81 to 1.93 Å (Te–O–Al 133 to 136°). O2 has 1 V at 1.68 Å and 1 Al at 1.90 Å (V–O–Al 142°). O3 has 1 Te at 1.92 Å and 2 Al at 1.97 and 2.03 Å. O4 has 1 V at 1.78 Å, 1 Al at 1.89 Å (V–O–Al 123°) and 1 Te at 2.12 Å. O6 has 1 V at 1.81 Å and 1 Te at 1.90 Å (V–O–Te 127°). O7 has 2 Te at 1.89 and 2.04 Å (123° apart). O8 has 1 V at 1.60 Å. The shortest Al–V distance is 3.22 Å and Al–Al 3.62 Å.", "The strongest bonds, judged by their lengths, form layers, and the shortest contact between those is Te–O at 2.83 Å.", "Formation energy: −1.963 eV per atom, from fcc Al (space group Fm-3m), bcc V (space group Im-3m), trigonal Te (space group P3_121) and O₂ molecules.", "Magnetism: no moments.", "r²SCAN had relaxed the crystal to 13.10 Å³ per atom.", "Band gap (r²SCANh): 3.90 eV, indirect, from a point near k = (0.42, 0, −0.59) to the zone-boundary point k = (0.5, 0, 0). At their nearest, the two edges' k-points lie 0.15 Å⁻¹ apart. The least direct gap is 3.92 eV, at a point near k = (0.42, 0, −0.59). On this structure r²SCAN's gap is 3.12 eV, and its least direct gap is 3.13 eV. Here k is in the reciprocal axes of the conventional cell."]}, "run_times": {"this_calculation": ["The learned potential PET-OMat, first guess at the structure, which DFT may not use (48 atoms): 19 s on 4 vCPUs (AMD EPYC).", "r²SCAN single point, 2 runs (48 atoms): 25 s (70 k-points) and 32 s (16 k-points, spin-polarised) on 16 vCPUs.", "r²SCAN single point (48 atoms, 6 k-points): 11 s on 4 vCPUs (AMD EPYC).", "r²SCAN relaxation, 2 runs (48 atoms): 31 s (16 k-points, 10 steps) and 42 s (70 k-points, 2 steps) on 16 vCPUs (AMD EPYC).", "r²SCANh relaxation (48 atoms, 6 k-points, 7 steps): 88 s on 16 vCPUs (AMD EPYC).", "r²SCAN single point with band energies, 3 runs (48 atoms, 16 k-points): from 17 s (bands at 29 k-points) to 27 s (bands at 46 k-points) on 16 vCPUs, summing to 61 s.", "r²SCANh single point with band energies (48 atoms, 8 k-points, bands at 4 k-points): 58 s on 16 vCPUs (AMD EPYC).", "Together these used 92 vCPU-minutes."]}}